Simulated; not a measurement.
{"material": "monolayer PtSe₂ on Ir(111)", "family": "contacts to monolayer semiconductors", "design": {"channel": "PtSe2", "contact": "Ir", "face": null}, "system": "monolayer PtSe₂ on Ir(111)", "channel": "PtSe₂", "contact": "Ir", "contact_structure": "fcc", "contact_face": "(111)", "method": "One unstrained sheet on a slab of the contact, relaxed in r²SCAN+rVV10 by our DFT code, with 0.1 eV of Gaussian smearing, from a structure that the learned potential PET-MAD had chosen and relaxed. The free sheet's HSE06 band edges, with spin–orbit shifts from r²SCAN in VASP, are placed by the electrostatic potential at the sheet's innermost atoms. The values are the cells' weighted mean.", "check_against_measurements": {"summary": "Against published spectra of 18 monolayers on clean conductors (such as those of Bruix et al.), hole barriers were 0.20 eV off (root mean square, and 0.64 at worst), and the change from one channel to another 0.13 eV off, while three monolayer transistors' electron barriers (Xing et al. and Liu et al.) were 0.16 to 0.63 eV under the calculated ones. The change from one contact to another is much less sure: in those spectra it was 0.23 eV off, no better than predicting no change (0.20), and in devices, mostly of thicker flakes that were calculated as one sheet, it was 0.34 eV off against 0.42, a gain that rests on one laboratory's series, with only 5 of 14 large calculated changes measured at half their size or more. One more measured contact gave no result, as its relaxation didn't settle. A later comparison, with one spectrum each of MoSSe, WSSe, PtTe₂, phosphorene, arsenene and PbI₂ (such as that of Sakano et al.), was worse: their hole barriers were 0.38 eV off (0.73 for phosphorene), and a change of channel 0.41 eV, against 0.73 for predicting none. Beyond those, only the dichalcogenides of Mo and W, PtSe₂, InSe and GaSe were compared. The other properties, the metallic compounds and most of the other contacts weren't.", "properties": {"electron barrier": {"bar": "missed, with an error of 0.23 eV in a change of contact in spectra, against 0.20 for predicting no change, though it met the bar in devices and, over all the spectra, for a change of channel", "least_change_taken_as_resolved": "0.45 eV"}, "hole barrier": {"bar": "missed, with an error of 0.23 eV in a change of contact in spectra, against 0.20 for predicting no change, though it met the bar in devices and, over all the spectra, for a change of channel", "least_change_taken_as_resolved": "0.45 eV"}}, "failed": {"a barrier's change between two contacts, against spectra": "an error in a change of 0.23 eV, against a bar of 0.40 and 0.20 for predicting no change, though it beat that against devices"}}, "limits": "This is an ideal, clean and static contact to an undoped sheet, unlike a metal that is evaporated straight onto one. The free sheet's edges are moved rigidly, which leaves out the contact's screening of the gap and the mixing of their states. Barriers read from transistors can be far lower. Only pure Fe, Co and Ni have spin, and no charge density wave is looked for, though a contact's free top layer can relax into one. The sheet can shift one thin slab's work function by up to about 0.3 eV.", "caution": "Some of these results are doubtful; see the notes after them.", "definitions": "The electron barrier is the sheet's conduction edge less the Fermi level, and the hole barrier the Fermi level less its valence edge. The spacing is between the two facing planes of atoms. The work of separation parts the two without letting either relax.", "free_sheet": {"structure": "1T", "lattice_A": [3.684, 3.684], "ionisation_energy_eV": 5.874, "electron_affinity_eV": 4.133}, "values": {"electron_barrier_eV": 1.144, "hole_barrier_eV": 0.597, "work_function_of_slab_underside_eV": 5.632, "vacuum_level_change_on_adding_sheet_eV": -0.538, "rigid_work_of_separation_J_per_m2": 1.646, "spacing_between_outer_planes_A": 2.319}, "cells": [{"contact_thickness": "4 planes", "contact_strains": [-0.0026, -0.0026], "area_A2": 82.29, "weight": 0.5, "values": {"electron_barrier_eV": 1.138, "hole_barrier_eV": 0.603, "work_function_of_slab_underside_eV": 5.605, "vacuum_level_change_on_adding_sheet_eV": -0.52, "rigid_work_of_separation_J_per_m2": 1.579, "spacing_between_outer_planes_A": 2.318}, "largest_force_eV_per_A": 0.029, "structure_from_learned_potential": {"cell_A": [[-1.842, 9.572, 0.0], [-7.369, -6.382, 0.0], [0.0, 0.0, 25.837]], "symbols": ["Pt", "Se", "Se", "Pt", "Se", "Se", "Pt", "Se", "Se", "Pt", "Se", "Se", "Pt", "Se", "Se", "Pt", "Se", "Se", "Pt", "Se", "Se", "Ir", "Ir", "Ir", "Ir", "Ir", "Ir", "Ir", "Ir", "Ir", "Ir", "Ir", "Ir", "Ir", "Ir", "Ir", "Ir", "Ir", "Ir", "Ir", "Ir", "Ir", "Ir", "Ir", "Ir", "Ir", "Ir", "Ir", "Ir", "Ir", "Ir", "Ir", "Ir", "Ir", "Ir", "Ir", "Ir", "Ir", "Ir", "Ir", "Ir", "Ir", "Ir", "Ir", "Ir", "Ir", "Ir", "Ir", "Ir", "Ir", "Ir", "Ir", "Ir"], "positions_A": [[-9.101, 0.461, 17.417], [-9.091, 2.663, 18.625], [-7.331, 1.459, 15.928], [-10.924, 3.68, 17.244], [-10.881, 5.757, 18.62], [-9.1, 4.722, 15.718], [-7.271, 3.652, 17.235], [-7.304, 5.75, 18.612], [-5.344, 4.778, 16.055], [-9.079, 6.833, 17.242], [-9.023, 8.971, 18.661], [-7.172, 7.896, 15.904], [-3.569, 3.665, 17.402], [-3.572, 5.785, 18.837], [-1.802, 4.756, 16.064], [-5.404, 6.849, 17.4], [-5.439, 9.037, 18.653], [-3.55, 7.836, 16.063], [-7.251, 10.038, 17.223], [-7.284, 12.109, 18.653], [-5.428, 11.188, 15.909], [0.0, 0.012, 13.552], [-1.124, 2.451, 13.553], [-2.7, 0.248, 13.549], [-4.279, -1.96, 13.606], [-5.818, -4.175, 13.549], [-2.242, 4.909, 13.668], [-3.814, 2.677, 13.606], [-5.385, 0.495, 13.502], [-6.938, -1.709, 13.552], [-3.412, 7.387, 13.668], [-4.975, 5.136, 13.666], [-6.514, 2.944, 13.541], [-8.058, 0.765, 13.614], [-7.936, 2.291, 11.366], [-7.227, -4.827, 11.366], [-1.417, -0.654, 11.366], [-4.818, 6.709, 11.366], [-6.377, 4.5, 11.366], [-0.992, 4.009, 11.366], [-2.551, 1.8, 11.366], [-4.11, -0.409, 11.366], [-5.668, -2.618, 11.366], [-2.126, 6.464, 11.366], [-3.684, 4.254, 11.366], [-5.243, 2.045, 11.366], [-6.802, -0.164, 11.366], [-6.66, 1.391, 9.179], [-7.794, 3.845, 9.179], [-1.984, 8.018, 9.179], [-3.543, 5.809, 9.179], [-5.102, 3.6, 9.179], [-7.086, -3.273, 9.179], [-1.275, 0.9, 9.179], [-2.834, -1.309, 9.179], [-4.393, -3.518, 9.179], [-8.219, -0.818, 9.179], [-2.409, 3.354, 9.179], [-3.968, 1.145, 9.179], [-5.527, -1.064, 9.179], [-5.385, 0.491, 7.0], [-6.519, 2.945, 7.0], [-8.077, 0.736, 7.0], [-2.267, 4.909, 7.0], [-3.826, 2.7, 7.0], [-5.81, -4.173, 7.0], [-7.369, -6.382, 7.0], [-3.401, 7.363, 7.0], [-4.96, 5.154, 7.0], [-6.944, -1.718, 7.0], [-1.134, 2.454, 7.0], [-2.692, 0.245, 7.0], [-4.251, -1.964, 7.0]]}, "structure_after_dft": {"cell_A": [[-1.842, 9.572, 0.0], [-7.369, -6.382, 0.0], [0.0, 0.0, 25.837]], "symbols": ["Pt", "Se", "Se", "Pt", "Se", "Se", "Pt", "Se", "Se", "Pt", "Se", "Se", "Pt", "Se", "Se", "Pt", "Se", "Se", "Pt", "Se", "Se", "Ir", "Ir", "Ir", "Ir", "Ir", "Ir", "Ir", "Ir", "Ir", "Ir", "Ir", "Ir", "Ir", "Ir", "Ir", "Ir", "Ir", "Ir", "Ir", "Ir", "Ir", "Ir", "Ir", "Ir", "Ir", "Ir", "Ir", "Ir", "Ir", "Ir", "Ir", "Ir", "Ir", "Ir", "Ir", "Ir", "Ir", "Ir", "Ir", "Ir", "Ir", "Ir", "Ir", "Ir", "Ir", "Ir", "Ir", "Ir", "Ir", "Ir", "Ir", "Ir"], "positions_A": [[-9.088, 0.478, 17.367], [-9.073, 2.67, 18.57], [-7.32, 1.501, 15.854], [-10.925, 3.673, 17.213], [-10.887, 5.737, 18.57], [-9.09, 4.725, 15.7], [-7.262, 3.661, 17.211], [-7.313, 5.765, 18.566], [-5.341, 4.769, 16.035], [-9.085, 6.838, 17.22], [-8.989, 9.004, 18.568], [-7.205, 7.876, 15.833], [-3.558, 3.652, 17.355], [-3.57, 5.786, 18.748], [-1.789, 4.759, 16.047], [-5.418, 6.849, 17.354], [-5.479, 9.049, 18.561], [-3.555, 7.838, 16.045], [-7.25, 10.041, 17.107], [-7.273, 12.072, 18.562], [-5.395, 11.169, 15.834], [-0.007, 0.004, 13.573], [-1.128, 2.458, 13.573], [-2.701, 0.244, 13.566], [-4.266, -1.959, 13.593], [-5.81, -4.181, 13.573], [-2.247, 4.909, 13.643], [-3.822, 2.684, 13.594], [-5.386, 0.493, 13.521], [-6.94, -1.71, 13.568], [-3.412, 7.38, 13.644], [-4.97, 5.137, 13.64], [-6.513, 2.941, 13.562], [-8.065, 0.75, 13.598], [-7.936, 2.291, 11.388], [-7.227, -4.827, 11.388], [-1.417, -0.654, 11.388], [-4.818, 6.709, 11.388], [-6.377, 4.5, 11.388], [-0.992, 4.009, 11.388], [-2.551, 1.8, 11.388], [-4.11, -0.409, 11.388], [-5.668, -2.618, 11.388], [-2.126, 6.464, 11.388], [-3.684, 4.254, 11.388], [-5.243, 2.045, 11.388], [-6.802, -0.164, 11.388], [-6.66, 1.391, 9.198], [-7.794, 3.845, 9.198], [-1.984, 8.018, 9.198], [-3.543, 5.809, 9.198], [-5.102, 3.6, 9.198], [-7.086, -3.273, 9.198], [-1.275, 0.9, 9.198], [-2.834, -1.309, 9.198], [-4.393, -3.518, 9.198], [-8.219, -0.818, 9.198], [-2.409, 3.354, 9.198], [-3.968, 1.145, 9.198], [-5.527, -1.064, 9.198], [-5.385, 0.491, 7.025], [-6.519, 2.945, 7.025], [-8.077, 0.736, 7.025], [-2.267, 4.909, 7.025], [-3.826, 2.7, 7.025], [-5.81, -4.173, 7.025], [-7.369, -6.382, 7.025], [-3.401, 7.363, 7.025], [-4.96, 5.154, 7.025], [-6.944, -1.718, 7.025], [-1.134, 2.454, 7.025], [-2.692, 0.245, 7.025], [-4.251, -1.964, 7.025]]}}, {"contact_thickness": "5 planes", "contact_strains": [-0.0026, -0.0026], "area_A2": 82.29, "weight": 0.5, "values": {"electron_barrier_eV": 1.15, "hole_barrier_eV": 0.591, "work_function_of_slab_underside_eV": 5.658, "vacuum_level_change_on_adding_sheet_eV": -0.555, "rigid_work_of_separation_J_per_m2": 1.713, "spacing_between_outer_planes_A": 2.32}, "largest_force_eV_per_A": 0.029, "structure_from_learned_potential": {"cell_A": [[-1.842, 9.572, 0.0], [-7.369, -6.382, 0.0], [0.0, 0.0, 28.071]], "symbols": ["Pt", "Se", "Se", "Pt", "Se", "Se", "Pt", "Se", "Se", "Pt", "Se", "Se", "Pt", "Se", "Se", "Pt", "Se", "Se", "Pt", "Se", "Se", "Ir", "Ir", "Ir", "Ir", "Ir", "Ir", "Ir", "Ir", "Ir", "Ir", "Ir", "Ir", "Ir", "Ir", "Ir", "Ir", "Ir", "Ir", "Ir", "Ir", "Ir", "Ir", "Ir", "Ir", "Ir", "Ir", "Ir", "Ir", "Ir", "Ir", "Ir", "Ir", "Ir", "Ir", "Ir", "Ir", "Ir", "Ir", "Ir", "Ir", "Ir", "Ir", "Ir", "Ir", "Ir", "Ir", "Ir", "Ir", "Ir", "Ir", "Ir", "Ir", "Ir", "Ir", "Ir", "Ir", "Ir", "Ir", "Ir", "Ir", "Ir", "Ir", "Ir", "Ir", "Ir"], "positions_A": [[-11.631, -1.986, 19.636], [-11.67, 0.202, 20.888], [-9.779, -1.0, 18.298], [-13.479, 1.203, 19.455], [-13.511, 3.273, 20.886], [-11.656, 2.35, 18.139], [-9.784, 1.226, 19.479], [-9.74, 3.304, 20.854], [-7.958, 2.271, 17.948], [-11.637, 4.401, 19.636], [-11.64, 6.522, 21.071], [-9.873, 5.494, 18.298], [-6.13, 1.2, 19.469], [-6.163, 3.297, 20.848], [-4.202, 2.326, 18.29], [-7.938, 4.38, 19.476], [-7.883, 6.52, 20.894], [-6.03, 5.44, 18.138], [-9.801, 7.582, 19.649], [-9.792, 9.783, 20.858], [-8.03, 8.581, 18.156], [0.01, -0.004, 15.786], [-1.107, 2.454, 15.907], [-2.679, 0.222, 15.84], [-4.25, -1.961, 15.736], [-5.805, -4.164, 15.785], [-2.278, 4.933, 15.906], [-3.84, 2.68, 15.905], [-5.379, 0.489, 15.777], [-6.925, -1.691, 15.847], [-3.408, 7.366, 15.785], [-4.988, 5.157, 15.841], [-6.526, 2.941, 15.783], [-8.076, 0.748, 15.785], [-7.936, 2.291, 13.615], [-7.227, -4.827, 13.615], [-1.417, -0.654, 13.615], [-4.818, 6.709, 13.615], [-6.377, 4.5, 13.615], [-0.992, 4.009, 13.615], [-2.551, 1.8, 13.615], [-4.11, -0.409, 13.615], [-5.668, -2.618, 13.615], [-2.126, 6.464, 13.615], [-3.684, 4.254, 13.615], [-5.243, 2.045, 13.615], [-6.802, -0.164, 13.615], [-6.66, 1.391, 11.39], [-7.794, 3.845, 11.39], [-1.984, 8.018, 11.39], [-3.543, 5.809, 11.39], [-5.102, 3.6, 11.39], [-7.086, -3.273, 11.39], [-1.275, 0.9, 11.39], [-2.834, -1.309, 11.39], [-4.393, -3.518, 11.39], [-8.219, -0.818, 11.39], [-2.409, 3.354, 11.39], [-3.968, 1.145, 11.39], [-5.527, -1.064, 11.39], [-5.385, 0.491, 9.171], [-6.519, 2.945, 9.171], [-8.077, 0.736, 9.171], [-2.267, 4.909, 9.171], [-3.826, 2.7, 9.171], [-5.81, -4.173, 9.171], [-7.369, -6.382, 9.171], [-3.401, 7.363, 9.171], [-4.96, 5.154, 9.171], [-6.944, -1.718, 9.171], [-1.134, 2.454, 9.171], [-2.692, 0.245, 9.171], [-4.251, -1.964, 9.171], [-4.11, -0.409, 7.0], [-5.243, 2.045, 7.0], [-6.802, -0.164, 7.0], [-0.992, 4.009, 7.0], [-2.551, 1.8, 7.0], [-6.377, 4.5, 7.0], [-7.936, 2.291, 7.0], [-2.126, 6.464, 7.0], [-3.684, 4.254, 7.0], [-5.668, -2.618, 7.0], [-7.227, -4.827, 7.0], [-1.417, -0.654, 7.0], [-4.818, 6.709, 7.0]]}, "structure_after_dft": {"cell_A": [[-1.842, 9.572, 0.0], [-7.369, -6.382, 0.0], [0.0, 0.0, 28.071]], "symbols": ["Pt", "Se", "Se", "Pt", "Se", "Se", "Pt", "Se", "Se", "Pt", "Se", "Se", "Pt", "Se", "Se", "Pt", "Se", "Se", "Pt", "Se", "Se", "Ir", "Ir", "Ir", "Ir", "Ir", "Ir", "Ir", "Ir", "Ir", "Ir", "Ir", "Ir", "Ir", "Ir", "Ir", "Ir", "Ir", "Ir", "Ir", "Ir", "Ir", "Ir", "Ir", "Ir", "Ir", "Ir", "Ir", "Ir", "Ir", "Ir", "Ir", "Ir", "Ir", "Ir", "Ir", "Ir", "Ir", "Ir", "Ir", "Ir", "Ir", "Ir", "Ir", "Ir", "Ir", "Ir", "Ir", "Ir", "Ir", "Ir", "Ir", "Ir", "Ir", "Ir", "Ir", "Ir", "Ir", "Ir", "Ir", "Ir", "Ir", "Ir", "Ir", "Ir", "Ir"], "positions_A": [[-11.645, -1.987, 19.583], [-11.704, 0.213, 20.789], [-9.784, -0.994, 18.272], [-13.479, 1.207, 19.339], [-13.503, 3.242, 20.789], [-11.625, 2.338, 18.064], [-9.785, 1.222, 19.441], [-9.744, 3.289, 20.797], [-7.951, 2.273, 17.929], [-11.629, 4.392, 19.583], [-11.64, 6.524, 20.974], [-9.86, 5.496, 18.273], [-6.125, 1.208, 19.439], [-6.173, 3.309, 20.795], [-4.204, 2.316, 18.264], [-7.944, 4.385, 19.446], [-7.854, 6.548, 20.795], [-6.06, 5.422, 18.064], [-9.793, 7.597, 19.592], [-9.78, 9.789, 20.798], [-8.023, 8.62, 18.08], [0.009, -0.0, 15.796], [-1.112, 2.454, 15.878], [-2.687, 0.229, 15.825], [-4.252, -1.963, 15.744], [-5.803, -4.169, 15.79], [-2.278, 4.928, 15.879], [-3.838, 2.681, 15.875], [-5.385, 0.485, 15.786], [-6.932, -1.704, 15.828], [-3.408, 7.366, 15.789], [-4.976, 5.157, 15.824], [-6.524, 2.936, 15.796], [-8.083, 0.744, 15.795], [-7.936, 2.291, 13.62], [-7.227, -4.827, 13.62], [-1.417, -0.654, 13.62], [-4.818, 6.709, 13.62], [-6.377, 4.5, 13.62], [-0.992, 4.009, 13.62], [-2.551, 1.8, 13.62], [-4.11, -0.409, 13.62], [-5.668, -2.618, 13.62], [-2.126, 6.464, 13.62], [-3.684, 4.254, 13.62], [-5.243, 2.045, 13.62], [-6.802, -0.164, 13.62], [-6.66, 1.391, 11.408], [-7.794, 3.845, 11.408], [-1.984, 8.018, 11.408], [-3.543, 5.809, 11.408], [-5.102, 3.6, 11.408], [-7.086, -3.273, 11.408], [-1.275, 0.9, 11.408], [-2.834, -1.309, 11.408], [-4.393, -3.518, 11.408], [-8.219, -0.818, 11.408], [-2.409, 3.354, 11.408], [-3.968, 1.145, 11.408], [-5.527, -1.064, 11.408], [-5.385, 0.491, 9.199], [-6.519, 2.945, 9.199], [-8.077, 0.736, 9.199], [-2.267, 4.909, 9.199], [-3.826, 2.7, 9.199], [-5.81, -4.173, 9.199], [-7.369, -6.382, 9.199], [-3.401, 7.363, 9.199], [-4.96, 5.154, 9.199], [-6.944, -1.718, 9.199], [-1.134, 2.454, 9.199], [-2.692, 0.245, 9.199], [-4.251, -1.964, 9.199], [-4.11, -0.409, 7.03], [-5.243, 2.045, 7.03], [-6.802, -0.164, 7.03], [-0.992, 4.009, 7.03], [-2.551, 1.8, 7.03], [-6.377, 4.5, 7.03], [-7.936, 2.291, 7.03], [-2.126, 6.464, 7.03], [-3.684, 4.254, 7.03], [-5.668, -2.618, 7.03], [-7.227, -4.827, 7.03], [-1.417, -0.654, 7.03], [-4.818, 6.709, 7.03]]}}], "notes_on_the_results": {"notes": ["the sheet is chemically bound, by over 1 J/m², so mixed states may lie in its gap, and the barriers only say where the free sheet's edges would lie"]}, "run_times": ["starting structure from the learned potential PET-MAD, 2 runs (73 to 86 atoms): 44 to 49 s each on 16 vCPUs (Intel Xeon).", "r²SCAN+rVV10 relaxation in our DFT code, 2 runs (73 to 86 atoms): 438 to 1,100 s each on 16 vCPUs (AMD EPYC, Intel Xeon).", "r²SCAN+rVV10 single point in our DFT code, 2 runs (73 to 86 atoms): 245 to 346 s each on 60 vCPUs (AMD EPYC, Intel Xeon).", "r²SCAN+rVV10 single points on the whole and its two parts in our DFT code, 2 runs (73 to 86 atoms): 151 to 441 s each on 16 vCPUs (AMD EPYC)."]}